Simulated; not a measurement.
{"title": "Co-reactant's ligand exchange, on α-cristobalite SiO₂(101) with 4.9 single silanols per nm²: first ZrCl₄ binds at O–H and loses Cl as HCl; and in this step H₂O replaces the grafted group's Cl with OH, releasing HCl", "sort": "co-reactant's ligand exchange", "process": "Steps of this sort occur in a co-reactant's half-cycle of atomic layer deposition. These molecules and this surface are one of many combinations that were calculated for comparison, and need not be a working process.", "equation": "O–ZrCl₃* + H₂O → O–ZrCl₂(OH)* + HCl", "notation": "A star marks what is bound to the surface. The atoms before a grafted atom count the surface's hydrogens that its ligands have taken, and it may be bonded to more.", "surface": "α-cristobalite SiO₂(101) with 4.9 single silanols per nm², carrying the product of O–H* + ZrCl₄ → O–ZrCl₃* + HCl. Its Zr atom is bonded to one O and one OH of the face's own", "molecules": ["ZrCl₄, zirconium tetrachloride", "H₂O, water", "HCl, hydrogen chloride"], "series": [{"series": "on several surfaces: first ZrCl₄ binds at X–H and loses Cl as HCl; and in this step H₂O replaces the grafted group's Cl with OH, releasing HCl", "what_changes": "the surface", "here": "α-cristobalite SiO₂(101) with 4.9 single silanols per nm²"}, {"series": "on α-cristobalite SiO₂(101) with 4.9 single silanols per nm²: first MCl₄ binds at O–H and loses Cl as HCl; and in this step H₂O replaces the grafted group's Cl with OH, releasing HCl", "what_changes": "the central atom M", "here": "Zr"}, {"series": "on α-cristobalite SiO₂(101) with 4.9 single silanols per nm²: first ZrL₄ binds at O–H and loses L as HL; and in this step H₂O replaces the grafted group's L with OH, releasing HL", "what_changes": "the ligand L", "here": "Cl"}, {"series": "on α-cristobalite SiO₂(101) with 4.9 single silanols per nm²: first a precursor of Zr binds at O–H and loses Cl as HCl; and in this step H₂O replaces the grafted group's Cl with OH, releasing HCl", "what_changes": "the rest of the precursor", "here": "ZrCl₄"}, {"series": "on α-cristobalite SiO₂(101) with 4.9 single silanols per nm²: first ZrCl₄ binds at O–H and loses Cl as HCl; and in this step HY replaces the grafted group's Cl with Y, releasing HCl", "what_changes": "the molecule HY", "here": "H₂O"}, {"series": "on α-cristobalite SiO₂(101) with 4.9 single silanols per nm²: first ZrCl₄ binds at O–H and loses Cl as HCl; and in this step H₂O replaces the grafted group's Cl with OH, releasing HCl, with or without a helper, whose own adsorption counts in energies from the gas", "what_changes": "the helping molecule", "here": "none"}, {"series": "on α-cristobalite SiO₂(101) with 4.9 single silanols per nm²: H₂O replaces one Cl of grafted ZrCl₄ after another", "what_changes": "the number of ligands already replaced", "here": 0}], "method": {"slab": "The slab was cut from the bulk crystal, with two sheets of tetrahedra. Its lowest layers are held at the bulk's places, and their cut bonds are capped with H. Its top was annealed with the learned potential PET-MAD-S 1.6, and r²SCAN+rVV10 then chose among several forms. The cell has r²SCAN+rVV10's own lattice constants. For this record DFT relaxed all but the 40 held atoms of the slab's 115 (ZrSi₃₂H₁₅O₆₄Cl₃), in a periodic cell of 12.86 by 12.86 Å at 99° (1.63 nm²) that is 25 Å high.", "dft": "Plane-wave PAW DFT in our DFT code, with a cutoff of 540 eV (around which the plane waves fade out), the Γ point alone, Gaussian smearing of 0.01 eV and a dipole correction. Each gas is one molecule in a box, at the same cutoff. Structures were converged on r²SCAN+rVV10's own forces, to 0.03 eV/Å unless a doubt says otherwise, by our optimiser, in which a learned potential only chooses the next point. Each energy is then a single point with a search for lower electronic states, magnetic ones included. The values in HSE06-D3(BJ), rev-vdW-DF2, RPBE and ωB97M-V are such single points on r²SCAN+rVV10's structures, and not those methods' own minima or saddles. RPBE has no dispersion term, so can put a state that dispersion binds, as it does a large adsorbed molecule, far too high.", "search": "Paths were searched with the potential PET-MAD (PET-MAD-S 1.6, learned from r²SCAN without spin), with D3(BJ) added. From 8 choices of reacting atoms it relaxed 205 poses with the bonds half made, tried to climb from 33 of them to saddles, and drove the bonds from 20 other starts, and found 20 paths, repeats included. The choices were of these sorts: at the grafted Zr, with the molecule's hydrogen going straight to the Cl; at the grafted Zr, with the molecule's proton passed on by an OH bonded to one Si; at the grafted Zr, with the molecule's proton passed on by an OH bonded to one Si and one Zr. A second learned potential made 167 further searches for saddles and relaxed 200 poses of the adsorbed gas. The path that is given began as the second potential's proposal. 7 of the lowest paths were then tried in DFT. The record gives one that runs downhill from the gas if there is one, and otherwise the lowest, preferring those without side reactions. Each saddle has a negative curvature in DFT, and was followed down on both sides. A lower path, or another reaction altogether, may exist. Any barrier between the gas and the path's start wasn't searched for in DFT.", "zero_point_terms": "They are harmonic, from the vibrations of 10 atoms at and around the reacting bonds, with all the others held. Each is for r²SCAN+rVV10's own states, and needn't suit a method whose value is between others.", "warnings": "The optimiser's points go through the program's interface for dynamics, which can warn of a trajectory's energy whenever the search jumps to an unrelated structure. A real change of electronic state at a given structure shows against its single point, and is then listed as a doubt."}, "known_errors": ["This sort of step missed our check against measurements. Against 4 measured apparent activation energies, of silanes with silica's OH and of water with Al–CH₃, with zero-point terms added, r²SCAN+rVV10 was off by 0.27 eV on average (31% of their mean size), and too low in 2. On the same structures the error was 0.26 eV (30%) in HSE06-D3(BJ), 0.28 eV (33%) in rev-vdW-DF2, 0.48 eV (56%) in RPBE. Of 5 differences over 0.3 eV between those cases, r²SCAN+rVV10 had the right sign in 3, and was off by 0.45 eV (55%) on average. One reference was measured in supercritical CO₂, and one is our slope through two measured rates. No barrier of a metal precursor, or on a nitride, was checked. As a rough test of energies, one molecule's ligand exchanges in r²SCAN+rVV10 released this share of a whole cycle's measured heat, which includes the film's condensation: 72% for Al₂O₃.", "In 97 random steps of this kind, searched with one potential, a second search with twice the tries found a path more than 0.1 eV lower, or one with no barrier, in 16, where barriers averaged 0.9 eV. Three slower ones hadn't ended, and neither search can find a mechanism that wasn't among its routes.", "On our structures, mostly of non-metals, VASP's single points repeated 133 of r²SCAN+rVV10's barriers to 0.008 eV on average (1% of their mean size), and 159 reaction energies to 0.012 eV (1%). A finer k-mesh moved such values by under 0.01 eV on average (under 1%), and by 0.17 eV at most.", "Energies are electronic ones, extrapolated to no smearing, with no zero-point, thermal or entropy terms and no spin–orbit coupling. They hold for this slab and coverage, and the slab's size wasn't varied for this case."], "reacting_bonds": {"site_and_mechanism": "at the grafted Zr, with the molecule's hydrogen going straight to the Cl", "bonds_to_form": ["H117–Cl114", "Zr112–O116"], "bonds_to_break": ["O116–H117"], "bonds_free_to_break_or_stay": ["Zr112–Cl114"]}, "outcome": "One saddle was found on the path. The path's largest rise is from the path's start to the products apart.", "values": [{"quantity": "barrier", "definition": "The energy of the saddle less that of the path's start.", "eV": {"r²SCAN+rVV10": 1.02, "HSE06-D3(BJ)": 1.02, "rev-vdW-DF2": 0.92, "RPBE": 0.83, "ωB97M-V": 1.01}, "agreement": "The slab's 4 methods with dispersion span 0.10 eV, or 10% of r²SCAN+rVV10's value.", "zero_point_term_to_add_eV": {"r²SCAN+rVV10": -0.14}}, {"quantity": "saddle's energy from the gas", "definition": "The energy of the saddle less that of the reactants apart. It's negative where the saddle lies below the gas's level.", "eV": {"r²SCAN+rVV10": 0.0, "HSE06-D3(BJ)": 0.1, "rev-vdW-DF2": 0.02, "RPBE": 0.35, "ωB97M-V": 0.02}, "agreement": "The slab's 4 methods with dispersion span 0.10 eV.", "zero_point_term_to_add_eV": {"r²SCAN+rVV10": -0.04}}, {"quantity": "reverse barrier", "definition": "The energy of the saddle less that of the path's end.", "eV": {"r²SCAN+rVV10": 0.01, "HSE06-D3(BJ)": 0.0, "rev-vdW-DF2": 0.0, "RPBE": -0.01, "ωB97M-V": 0.03}, "agreement": "The slab's 4 methods with dispersion span 0.03 eV.", "zero_point_term_to_add_eV": {"r²SCAN+rVV10": -0.02}}, {"quantity": "largest rise", "definition": "Each method's own largest rise from one state to a later one, between the reactants and the products, among the states that it calculated. In r²SCAN+rVV10 it's from the path's start to the products apart.", "eV": {"r²SCAN+rVV10": 1.32, "HSE06-D3(BJ)": 1.25, "rev-vdW-DF2": 1.14, "RPBE": 0.85, "ωB97M-V": 1.26}, "agreement": "The slab's 4 methods with dispersion span 0.18 eV, or 14% of r²SCAN+rVV10's value.", "zero_point_term_to_add_eV": {"r²SCAN+rVV10": -0.18}}, {"quantity": "adsorption energy", "definition": "The energy of the path's start less that of the reactants apart. It's negative where the gas binds, before it reacts. Only places near the reacting sites were searched.", "eV": {"r²SCAN+rVV10": -1.02, "HSE06-D3(BJ)": -0.93, "rev-vdW-DF2": -0.9, "RPBE": -0.49, "ωB97M-V": -0.99}, "agreement": "The slab's 4 methods with dispersion agree on the sign, and span 0.12 eV, or 12% of r²SCAN+rVV10's value. RPBE, without dispersion, has the same sign as r²SCAN+rVV10.", "zero_point_term_to_add_eV": {"r²SCAN+rVV10": 0.11}}, {"quantity": "reaction energy", "definition": "The energy of the products apart less that of the reactants apart. It's negative where the step releases energy. The surface after was relaxed from this path's end, and may not be in its lowest form.", "eV": {"r²SCAN+rVV10": 0.3, "HSE06-D3(BJ)": 0.32, "rev-vdW-DF2": 0.24, "RPBE": 0.18, "ωB97M-V": 0.27}, "agreement": "The slab's 4 methods with dispersion agree on the sign, and span 0.08 eV, or 27% of r²SCAN+rVV10's value. RPBE, without dispersion, has the same sign as r²SCAN+rVV10.", "zero_point_term_to_add_eV": {"r²SCAN+rVV10": -0.08}}, {"quantity": "reaction energy before anything leaves", "definition": "The energy of the path's end less that of the reactants apart.", "eV": {"r²SCAN+rVV10": -0.01, "HSE06-D3(BJ)": 0.09, "rev-vdW-DF2": 0.02, "RPBE": 0.36, "ωB97M-V": -0.02}, "agreement": "The slab's 4 methods with dispersion lie on both sides of zero, and span 0.11 eV.", "zero_point_term_to_add_eV": {"r²SCAN+rVV10": -0.02}}, {"quantity": "desorption energy of what leaves", "definition": "The energy of the products apart less that of the path's end. It includes the surface's relaxation afterwards, and no barrier to it was searched for.", "eV": {"r²SCAN+rVV10": 0.31, "HSE06-D3(BJ)": 0.23, "rev-vdW-DF2": 0.22, "RPBE": -0.18, "ωB97M-V": 0.29}, "agreement": "The slab's 4 methods with dispersion agree on the sign, and span 0.09 eV, or 29% of r²SCAN+rVV10's value. RPBE, without dispersion, has the opposite sign to r²SCAN+rVV10.", "zero_point_term_to_add_eV": {"r²SCAN+rVV10": -0.06}}], "rate_constants": {"about": "log₁₀ of rates in s⁻¹ over one saddle at one site, by harmonic transition-state theory. Each takes its method's energies, and r²SCAN+rVV10's quantum vibrations of the atoms that the zero-point terms cover, with those under 50 cm⁻¹ raised to that. The spread is that of the methods with dispersion. It isn't the whole error, since tunnelling, other paths, anharmonic motion and the other atoms' entropy are left out. None is given where a barrier is too low for the theory, or from a molecule that the method binds by under 3kT. They haven't been checked against measurements, and aren't rates of growth or etching.", "tables": [{"of": "From the gas over the saddle. It's for a free site and an ideal gas at 1 Torr, and holds while adsorbed molecules mostly desorb again. None is given where they would mostly fill the site. The products lie above this saddle, so the whole step can be far slower.", "rates": [{"celsius": 200, "log10_per_second": {"r²SCAN+rVV10": 3.2, "HSE06-D3(BJ)": 2.2, "rev-vdW-DF2": 3.0, "RPBE": -0.5, "ωB97M-V": 3.0}, "spread_in_decades": 1.0}, {"celsius": 300, "log10_per_second": {"r²SCAN+rVV10": 3.2, "HSE06-D3(BJ)": 2.3, "rev-vdW-DF2": 3.0, "RPBE": 0.1, "ωB97M-V": 3.0}, "spread_in_decades": 0.9}, {"celsius": 400, "log10_per_second": {"r²SCAN+rVV10": 3.2, "HSE06-D3(BJ)": 2.5, "rev-vdW-DF2": 3.0, "RPBE": 0.6, "ωB97M-V": 3.1}, "spread_in_decades": 0.7}]}, {"of": "From the path's start over the saddle. The molecule can desorb instead, so this doesn't rank gases by how readily they react. The products lie above this saddle, so the whole step can be far slower.", "rates": [{"celsius": 100, "log10_per_second": {"r²SCAN+rVV10": 1.4, "HSE06-D3(BJ)": 1.3, "rev-vdW-DF2": 2.7, "RPBE": 3.9, "ωB97M-V": 1.5}, "spread_in_decades": 1.4}, {"celsius": 200, "log10_per_second": {"r²SCAN+rVV10": 4.0, "HSE06-D3(BJ)": 4.0, "rev-vdW-DF2": 5.0, "RPBE": 6.0, "ωB97M-V": 4.1}, "spread_in_decades": 1.0}, {"celsius": 300, "log10_per_second": {"r²SCAN+rVV10": 5.7, "HSE06-D3(BJ)": 5.7, "rev-vdW-DF2": 6.6, "RPBE": 7.3, "ωB97M-V": 5.8}, "spread_in_decades": 0.9}, {"celsius": 400, "log10_per_second": {"r²SCAN+rVV10": 7.0, "HSE06-D3(BJ)": 6.9, "rev-vdW-DF2": 7.6, "RPBE": 8.3, "ωB97M-V": 7.0}, "spread_in_decades": 0.7}]}]}, "notes": ["A separate search over sites and conformers found no product of this equation alone that lies more than 0.05 eV below this path's."], "states": {"about": "All of these are r²SCAN+rVV10's, unless a key names another method. An atom's number is its place in the cell, and a bonded neighbour is any atom within about 1.3 times the sum of the covalent radii, which at a saddle can be a mere contact. Energies count from the surface before the step, with any arriving gas far away. An imaginary wavenumber is from DFT's curvature along a direction that the optimiser's model gave, so its size is a lower limit. Stiff vibrations are the harmonic ones above 1300 cm⁻¹, of the atoms around the reacting bonds alone. A slab's gap and edges are those of the whole thin slab at its k-points, surface states and underside included, so they aren't the material's own. Where a molecule has no bound empty level, its LUMO is a state of its box. The dipole is the whole cell's, and is positive where its positive end is on top.", "in_order": [{"state": "the surface before the step", "is": "a minimum", "lengths_Å": {"Zr112–Cl114": 2.38}, "stiff_vibrations_per_cm": [3588], "bonded_neighbours_Å": {"Zr112": "O98 1.93, O104 2.39, Cl113 2.35, Cl114 2.38, Cl115 2.41", "Cl114": "Zr112 2.38"}, "bader_charges_e": {"Zr112": 2.51, "Cl114": -0.64}, "gap_eV": {"r²SCAN+rVV10": 4.81, "HSE06-D3(BJ)": 5.75}, "band_edges_from_the_vacuum_eV": {"r²SCAN+rVV10": {"highest_filled": -8.27, "lowest_empty": -3.46}, "HSE06-D3(BJ)": {"highest_filled": -8.89, "lowest_empty": -3.14}}, "dipole_e_Å": -0.46}, {"state": "the arriving gas", "is": "a molecule of H₂O", "lengths_Å": {"O116–H117": 0.96}, "stiff_vibrations_per_cm": [1642, 3811, 3913], "bonded_neighbours_Å": {"O116": "H117 0.96, H118 0.96", "H117": "O116 0.96"}, "bader_charges_e": {"O116": -1.13, "H117": 0.57}, "homo_lumo_gap_eV": {"r²SCAN+rVV10": 7.22, "HSE06-D3(BJ)": 7.97}}, {"state": "the path's start", "is": "a minimum", "energy_eV": -1.02, "lengths_Å": {"H117–Cl114": 3.23, "Zr112–O116": 2.3, "O116–H117": 0.96, "Zr112–Cl114": 2.47}, "stiff_vibrations_per_cm": [1637, 3248, 3627, 3807], "bonded_neighbours_Å": {"Zr112": "O98 1.98, O116 2.30, O104 2.41, Cl113 2.36, Cl115 2.41, Cl114 2.47", "Cl114": "Zr112 2.47", "O116": "H117 0.96, H118 0.99, Zr112 2.30", "H117": "O116 0.96"}, "bader_charges_e": {"Zr112": 2.57, "Cl114": -0.69, "O116": -1.25, "H117": 0.62, "sum over the atoms from the gas": 0.03}, "gap_eV": {"r²SCAN+rVV10": 4.63, "HSE06-D3(BJ)": 5.63}, "dipole_e_Å": -0.57}, {"state": "the saddle", "is": "a saddle", "energy_eV": 0.0, "lengths_Å": {"H117–Cl114": 1.3, "Zr112–O116": 1.95, "O116–H117": 2.02, "Zr112–Cl114": 3.02}, "angles_deg": {"O116–H117–Cl114": 127, "Zr112–Cl114–H117": 70, "H117–O116–Zr112": 91, "Cl114–Zr112–O116": 70}, "imaginary_wavenumber_per_cm": 91, "stiff_vibrations_per_cm": [2727, 3594, 3776], "bonded_neighbours_Å": {"Zr112": "O116 1.95, O98 1.95, O104 2.44, Cl113 2.36, Cl115 2.46, Cl114 3.02", "Cl114": "H117 1.30, Zr112 3.02", "O116": "H118 0.97, Zr112 1.95", "H117": "Cl114 1.30"}, "bader_charges_e": {"Zr112": 2.58, "Cl114": -0.35, "O116": -1.27, "H117": 0.36}, "gap_eV": {"r²SCAN+rVV10": 5.2, "HSE06-D3(BJ)": 6.2}, "dipole_e_Å": -0.46}, {"state": "the path's end", "is": "a minimum", "energy_eV": -0.01, "lengths_Å": {"H117–Cl114": 1.29, "Zr112–O116": 1.92, "O116–H117": 2.66, "Zr112–Cl114": 2.98}, "stiff_vibrations_per_cm": [2913, 3627, 3761], "bonded_neighbours_Å": {"Zr112": "O116 1.92, O98 1.96, O104 2.44, Cl113 2.37, Cl115 2.48, Cl114 2.98", "Cl114": "H117 1.29, Zr112 2.98", "O116": "H118 0.97, Zr112 1.92", "H117": "Cl114 1.29"}, "bader_charges_e": {"Zr112": 2.57, "Cl114": -0.3, "O116": -1.26, "H117": 0.33}, "gap_eV": {"r²SCAN+rVV10": 5.25, "HSE06-D3(BJ)": 6.25}, "dipole_e_Å": -0.29}, {"state": "the surface after the step", "is": "a minimum", "lengths_Å": {"Zr112–O116": 1.92}, "stiff_vibrations_per_cm": [3670, 3786], "bonded_neighbours_Å": {"Zr112": "O116 1.92, O98 1.95, O104 2.47, Cl113 2.36, Cl115 2.43", "O116": "H118 0.97, Zr112 1.92"}, "bader_charges_e": {"Zr112": 2.56, "O116": -1.25}, "gap_eV": {"r²SCAN+rVV10": 5.31, "HSE06-D3(BJ)": 6.28}, "band_edges_from_the_vacuum_eV": {"r²SCAN+rVV10": {"highest_filled": -7.96, "lowest_empty": -2.65}, "HSE06-D3(BJ)": {"highest_filled": -8.61, "lowest_empty": -2.32}}, "dipole_e_Å": -0.56}, {"state": "the leaving gas", "is": "a molecule of HCl", "lengths_Å": {"H117–Cl114": 1.28}, "stiff_vibrations_per_cm": [2975], "bonded_neighbours_Å": {"Cl114": "H117 1.28", "H117": "Cl114 1.28"}, "bader_charges_e": {"Cl114": -0.29, "H117": 0.29}, "homo_lumo_gap_eV": {"r²SCAN+rVV10": 7.77, "HSE06-D3(BJ)": 8.29}}]}, "structures": {"about": "Positions in Å of the reacting groups and the atoms that hold them, with the vacuum along +z. The slab is periodic in its plane, so two bonded atoms may be printed a cell apart. The minima and saddles are r²SCAN+rVV10's.", "the path's start": "O98 1.71 11.22 13.85; O104 4.67 11.62 14.13; Zr112 2.76 11.16 15.52; Cl113 1.11 10.43 17.03; Cl114 4.77 10.56 16.83; Cl115 2.81 13.50 16.09; O116 2.92 8.92 14.99; H117 2.65 8.38 15.74; H118 3.81 8.59 14.70", "the saddle": "O98 1.57 11.24 13.86; O104 4.72 11.57 14.14; Zr112 2.69 11.27 15.46; Cl113 1.04 11.03 17.13; Cl114 4.72 11.11 17.69; Cl115 3.17 13.66 15.78; O116 3.50 9.50 15.50; H117 4.47 9.93 17.22; H118 4.02 8.88 14.96", "the path's end": "O98 1.54 11.26 13.86; O104 4.72 11.54 14.13; Zr112 2.69 11.25 15.44; Cl113 1.08 11.03 17.17; Cl114 4.73 11.26 17.61; Cl115 3.21 13.65 15.75; O116 3.42 9.47 15.40; H117 4.57 9.99 17.75; H118 4.01 8.84 14.96"}, "run_times": ["search for the lowest product with the learned potential PET-MAD and D3(BJ), 2 runs (117 to 118 atoms): 483 to 596 s each on 16 vCPUs (AMD EPYC).", "first guesses at the step's saddles with the learned potential PET-MAD and D3(BJ), 2 runs (117 to 118 atoms): 299 to 505 s each on 16 vCPUs (AMD EPYC).", "relaxations with a learned potential, and not DFT, 3 runs (115 to 118 atoms): 36 to 51 s each on one shared H100.", "checks of the proposed structures with the learned potential PET-MAD and D3(BJ), 3 runs (117 to 118 atoms): 29 to 201 s each on 8 vCPUs (Intel Xeon).", "r²SCAN+rVV10 relaxation in our DFT code, with the learned potential PET-MAD choosing the steps, 16 runs (112 to 118 atoms): 25 to 94 s each on 16 vCPUs (AMD EPYC).", "r²SCAN+rVV10 single point in our DFT code, with a search for lower electronic states, 19 runs (112 to 118 atoms): 40 to 104 s each on 16 vCPUs (AMD EPYC).", "r²SCAN+rVV10 relaxation of a molecule in our DFT code, with the learned potential PET-MAD choosing the steps, 3 runs (2 to 5 atoms): 12 to 24 s each on 8 vCPUs (AMD EPYC).", "r²SCAN+rVV10 single point of a molecule in our DFT code, with a search for lower electronic states, 3 runs (2 to 5 atoms): 15 to 25 s each on 8 vCPUs (AMD EPYC).", "search for the step's paths with the learned potential PET-MAD and D3(BJ) (118 atoms): 4,927 s on 16 vCPUs (AMD EPYC).", "searches for saddles and their ends with a learned potential, and not DFT, 3 runs (118 atoms): 32 to 297 s each on one shared H100.", "turning groups about their bonds, with no energies: 2 s on 4 vCPUs (AMD EPYC).", "r²SCAN+rVV10 search for saddles and their ends in our DFT code, with the learned potential PET-MAD choosing the steps (118 atoms): 1,125 s on 16 vCPUs (AMD EPYC).", "rev-vdW-DF2 single point of a molecule in our DFT code, with a search for lower electronic states, 2 runs (2 to 3 atoms): 11 to 16 s each on 8 vCPUs (AMD EPYC).", "RPBE single point of a molecule in our DFT code, with a search for lower electronic states, 2 runs (2 to 3 atoms): 6 to 12 s each on 8 vCPUs (AMD EPYC).", "HSE06-D3(BJ) single point of a molecule in our DFT code, with a search for lower electronic states, 2 runs (2 to 3 atoms): 12 to 20 s each on 8 vCPUs (AMD EPYC).", "ωB97M-V single point of a molecule in our DFT code, with a search for lower electronic states, 2 runs (2 to 3 atoms): 34 to 50 s each on 8 vCPUs (AMD EPYC).", "rev-vdW-DF2 single point in our DFT code, with a search for lower electronic states (115 atoms): 35 s on 16 vCPUs (AMD EPYC).", "RPBE single point in our DFT code, with a search for lower electronic states (115 atoms): 21 s on 16 vCPUs (AMD EPYC).", "HSE06-D3(BJ) single point in our DFT code, with a search for lower electronic states (115 atoms): 26 s on one H200.", "ωB97M-V single point in our DFT code, with a search for lower electronic states (115 atoms): 38 s on one H200.", "rev-vdW-DF2 single points on 4 structures in our DFT code, with a search for lower electronic states (118 atoms): 158 s on 16 vCPUs (AMD EPYC).", "RPBE single points on 4 structures in our DFT code, with a search for lower electronic states (118 atoms): 128 s on 16 vCPUs (AMD EPYC).", "HSE06-D3(BJ) single points on 4 structures in our DFT code, with a search for lower electronic states (118 atoms): 45 s on one H200.", "ωB97M-V single points on 4 structures in our DFT code, with a search for lower electronic states (118 atoms): 101 s on one H200.", "r²SCAN+rVV10 force constants by finite differences in our DFT code, 5 runs (115 to 118 atoms): 259 to 665 s each on 16 vCPUs (AMD EPYC, Intel Xeon).", "r²SCAN+rVV10 force constants by finite differences in our DFT code, 2 runs (2 to 3 atoms): 35 to 36 s each on 8 vCPUs (AMD EPYC)."]}